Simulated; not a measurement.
{"formula": "Sc3ZrAl8", "space_group": "P3m1", "property": "relaxed structure and formation energy", "method": {"name": "r²SCAN", "program": "dft", "known_error": "On alloys and other crystals with few anions or none in our tests, it missed measured formation enthalpies by 0.05 eV per atom and volumes by 1.5% on average. Its competing phases and elements may have used any of our builds. Put on one zero, their energies agreed within 0.13 meV per atom in nine of ten, but about one magnetic run in fifty ended in another state."}, "notes": ["A learned potential took the relaxation's first steps, and DFT finished it. No distortion of lower symmetry was looked for, except any that an order of spins or orbitals brings, so the crystal may be unstable against one.", "The hull is built from a list of measured and predicted phases of these elements, in the same method. Most of those were relaxed by a learned potential and then loosely by DFT, which in a few left the potential's cell as it was.", "In our tests the cohesive energies of 22 transition metals missed by 0.4 eV per atom on average, and a compound carries its elements' errors in proportion.", "The states at the Fermi level are averaged over about 0.1 eV.", "A label such as Sc1 counts that element's sites, in the structure's order.", "The formation energy is relative to hcp Sc (ferromagnetic in r²SCAN, unlike the real metal; the moments lower that metal by about 40 meV per Sc atom), ω-Zr (lower in r²SCAN than its usual form) and fcc Al."], "structure": {"cell": {"a": 5.313, "c": 8.761}, "sites": [["Sc", "1a", 0, 0, 0], ["Sc", "1a", 0, 0, 0.3667], ["Sc", "1b", "1/3", "2/3", 0.5017], ["Zr", "1b", "1/3", "2/3", 0.8668], ["Al", "1c", "2/3", "1/3", 0.4336], ["Al", "1c", "2/3", "1/3", 0.9341], ["Al", "3d", 0.4958, 0.5042, 0.1818], ["Al", "3d", 0.8372, 0.1628, 0.6857]], "relaxed_in": "r²SCAN", "before_relaxation": {"source": "a calculated one from the Alexandria database", "space_group": "P3m1", "cell": {"a": 5.337, "c": 8.764}, "sites": [["Sc", "1a", 0, 0, 0], ["Sc", "1a", 0, 0, 0.3659], ["Sc", "1b", "1/3", "2/3", 0.5016], ["Zr", "1b", "1/3", "2/3", 0.8665], ["Al", "1c", "2/3", "1/3", 0.4331], ["Al", "1c", "2/3", "1/3", 0.9338], ["Al", "3d", 0.4953, 0.5047, 0.1813], ["Al", "3d", 0.8377, 0.1623, 0.6854]]}}, "values": {"formation_energy_eV_per_atom": -0.54, "energy_above_hull_meV_per_atom": 10, "cohesive_energy_eV_per_atom": 4.42, "band_gap_eV": 0.0, "states_at_fermi_level_per_eV_per_atom": 0.5, "unenhanced_sommerfeld_coefficient_mJ_per_K2_per_mol_of_atoms": 1.19, "density_g_per_cm3": 3.43, "volume_Å3_per_atom": 17.85, "magnetic_order": "none", "dimensions_of_bonding": 3, "is_polar": true, "nearest_neighbours_Å": {"Al–Al": 2.59, "Zr–Al": 3.09, "Sc–Al": 3.1}, "neighbours": {"Sc1": "12 Al (6 at 3.10, 3 at 3.12 and 3 at 3.13 Å), 1 Sc at 3.21 Å and 3 Zr at 3.28 Å", "Sc2": "12 Al (6 at 3.11, 3 at 3.12 and 3 at 3.17 Å) and 4 Sc (1 at 3.21 and 3 at 3.29 Å)", "Sc3": "12 Al (6 at 3.11, 3 at 3.12 and 3 at 3.18 Å), 1 Zr at 3.20 Å and 3 Sc at 3.29 Å", "Zr": "12 Al (6 at 3.09, 3 at 3.12 and 3 at 3.14 Å) and 4 Sc (1 at 3.20 and 3 at 3.28 Å)", "Al1": "6 Al at 2.71 Å and 6 Sc at 3.12 Å [icosahedron]", "Al2": "6 Al at 2.68 Å, 3 Sc at 3.12 Å and 3 Zr at 3.12 Å [icosahedron]", "Al3": "6 Al at 2.59 to 2.72 Å, 5 Sc (2 at 3.10, 2 at 3.11 and 1 at 3.18 Å) and 1 Zr at 3.14 Å [icosahedron]", "Al4": "6 Al at 2.59 to 2.72 Å, 2 Zr at 3.09 Å and 4 Sc (2 at 3.11, 1 at 3.13 and 1 at 3.17 Å) [icosahedron]"}, "lowest_mixture_of_other_formulas": [{"formula": "ScAl2", "space_group": "Fd-3m", "share_of_atoms": 0.75, "formation_energy_eV_per_atom": -0.53, "structure_is_from": "the Materials Project"}, {"formula": "ZrAl2", "space_group": "P6_3/mmc", "share_of_atoms": 0.25, "formation_energy_eV_per_atom": -0.607, "structure_is_from": "the Materials Project"}], "energy_above_that_mixture_meV_per_atom": 9}, "notes_on_the_results": {"notes": ["The crystal lies 10 meV per atom above another structure of this formula, one from Alexandria in space group R3m. That structure has a formation energy of −0.550 eV per atom and 17.9 Å³ per atom, and is listed with 12 atoms in its primitive cell. On its own mesh of k-points, that structure's gap is zero in r²SCAN.", "No lower state came from starting with parallel or opposed spins."]}, "run_times": {"relaxation_and_ground_state": ["The learned potential PET-MAD, first guess at the structure, which DFT may not use (12 atoms): 14 s on 4 vCPUs (AMD EPYC).", "r²SCAN single point, 7 runs (12 atoms): from 9 s (196 k-points, light settings) to 23 s (196 k-points, spin-polarised, light settings) on 4 vCPUs (AMD EPYC), summing to 2.0 min.", "r²SCAN single point, 3 runs (24 atoms, spin-polarised, light settings): from 18 s (98 k-points) to 24 s (96 k-points) on 16 vCPUs (AMD EPYC), summing to 65 s.", "r²SCAN relaxation, 2 runs (12 atoms): 6 s (240 k-points, 5 steps) and 12 s (450 k-points, 4 steps) on 16 vCPUs (AMD EPYC).", "r²SCAN single point with band energies (12 atoms, 243 k-points, bands at 141 k-points): 10 s on 16 vCPUs (AMD EPYC).", "Together these used 34 vCPU-minutes."]}}